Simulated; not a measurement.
{"formula": "SrS", "space_group": "Fm-3m", "property": "point defect", "of": {"defect": "Li on Sr's site"}, "method": {"name": "HSE06 supercell at one k-point, with the atoms held where r²SCAN+rVV10 left them after a search in PBEsol, and corrected for its size", "program": "VASP 6.6.1, with our DFT code for the band gap and the permittivities, and pydefect 0.10.1 for the correction", "known_error": "Only two deep acceptors' levels were checked, which were 0.06 and 0.13 eV deeper than measured; it binds localised holes less deeply than our study in r²SCAN, by up to 2 eV in the widest gaps."}, "notes": ["Charges from +1 to −1 were calculated, in a supercell of 54 atoms whose images lie 12.8 Å apart. There, at one mean-value k-point, away from Γ, VASP relaxed ten defect structures with PBEsol, and then, with r²SCAN+rVV10, the best at each charge that the defect held. A relaxation stops, often at its first step in the second functional, once it is predicted to gain under 4 meV more in the first or 8 meV in the second, and that gain is counted. One that runs out of steps may have up to 50 meV left. The size correction (after Kumagai and Oba) uses a static permittivity of 10.2.", "This Li has no valence electron left to give once the defect's charge is −1, so at +1 the further holes are on the host's atoms. Only the nearest neighbours are listed, so longer bonds may be left out.", "The remaining notes are on the crystal's structure and ground state.", "The gap in r²SCAN+rVV10 is typically 20 to 30% too narrow, by our tests."], "caution": "Some of these results are doubtful; see the notes after them.", "values": {"host_band_gap_eV": 3.45, "stable_charges": null, "transition_levels": [{"charges": "+1/-1", "above_valence_band_eV": null, "below_conduction_band_eV": null}]}, "structure": {"cell": {"a": 6.016}, "sites": [["Sr", "4a", 0, 0, 0], ["S", "4b", 0.5, 0.5, 0.5]], "relaxed_in": "r²SCAN+rVV10", "starting_structure": "a measured one from the Crystallography Open Database"}, "ground_state": {"method": "r²SCAN+rVV10", "program": "our DFT code", "energy_above_hull_meV_per_atom": 0, "magnetic_order": "none"}, "notes_on_the_results": {"notes": ["VASP then ran HSE06 on three of the defect's structures and on the perfect cell, with the atoms held. Those are the states that were stable in r²SCAN or might become so, and the hybrid hasn't tested any other charge. The valence-band top is the perfect cell's highest level, moved by r²SCAN's step from its k-point to the true top, and the gap of 3.4 eV is HSE06's by our DFT code.", "As the Fermi level rises through the gap, the defect's charge seems to go from +1 to −1. (+1/−1) isn't settled: at a charge of 0, the study in r²SCAN, with self-interaction taken out, traps its hole, and the hybrid binds it less than that study does, and by under 0.6 eV if at all, on a structure from that study. Whatever that state's energy, the charges +1 and −1 cross 0.49 eV above the valence-band top and 2.96 eV below the conduction-band bottom, so the acceptor level is at least that deep. The charge of +1 may not be stable at all, since the state at a charge of 0 may lie lower.", "Counting from the valence-band top, the study from r²SCAN+rVV10's energies, in the same gap, has (+1/0) unsettled at 0.03 eV; (0/−1) at 0.63 eV. That study's energy at a charge of 0 isn't plain r²SCAN's, whose self-interaction tends to spread a carrier. The trapped hole's energy is taken from its orbital, as calculated in the same structure without that carrier.", "At a charge of −1, it has 6 S at 2.90 to 3.14 Å, where Sr had 6 S at 3.01 Å. At a charge of +1, it has 6 S at 2.59 to 3.19 Å, where Sr had 6 S at 3.01 Å, and lies 0.6 Å off the site, and 2 S atoms have moved 1.1 Å towards the defect's site, and two S have formed a bond of 2.13 Å.", "With self-interaction taken out, the study in r²SCAN traps a hole 0.63 eV from the valence-band top, at a charge of 0. Methods can differ by half an eV or more on such a carrier, even on one structure.", "These further numbers aren't settled. A state at a charge of 0 isn't counted, since a carrier is bound less than in r²SCAN with its self-interaction taken out. If it is counted, then by HSE06's own states, at +1, 0 and −1, the metastable (0/−1) lies 0.19 eV above the valence-band top.", "HSE06 often makes so wide a gap too narrow, by a few tenths of an eV or, in the widest, by over 2 eV, so levels may lie further from one edge or both than is given, and one just inside the true gap may be missed."]}, "run_times": {"this_property": ["Our DFT code, r²SCAN single point, 2 runs (2 atoms): 4 s (9×9×9 k-mesh) and 6 s (6×6×6 k-mesh) on 4 vCPUs (AMD EPYC).", "Our DFT code, r²SCAN single point with band energies, 3 runs (2 atoms): from 4 s (6×6×6 k-mesh, bands at 46 k-points) to 4 s (7×7×7 k-mesh, bands at 4 k-points) on 4 vCPUs (AMD EPYC), summing to 12 s.", "Our DFT code, HSE06 single point (2 atoms, 6×6×6 k-mesh): 4 s on 16 vCPUs (AMD EPYC).", "Our DFT code, r²SCAN DFPT Γ-point phonons, permittivity and Born charges with their ground state (2 atoms, 6×6×6 k-mesh, further k-points of its own for the field's response): 7 s on 4 vCPUs (AMD EPYC).", "pydefect, finite-size charge corrections, 15 runs: 2 to 3 s each on 4 vCPUs, summing to 37 s.", "Its runs, timed or not, include those on the perfect crystal, and the semilocal search for the defect's structures."]}}